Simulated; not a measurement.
{"formula": "Ga2AsP", "space_group": "I-42d", "property": "point defect", "of": {"defect": "interstitial H"}, "method": {"name": "HSE06 supercell at one k-point, with the atoms held where r²SCAN left them after a search in PBEsol, and corrected for its size", "program": "VASP 6.6.1, with our DFT code for the band gap and the permittivities, and pydefect 0.10.1 for the correction", "known_error": "Hydrogen's levels were 0.09 eV from measured ones on average in eight semiconductors."}, "notes": ["Charges from +1 to −1 were calculated, in a supercell of 48 atoms whose images lie 10.4 Å apart. There, at one mean-value k-point, away from Γ, VASP relaxed eleven defect structures with PBEsol, and then, with r²SCAN, the best at each charge that the defect held. A relaxation stops, often at its first step in the second functional, once it is predicted to gain under 4 meV more in the first or 8 meV in the second, and that gain is counted. One that runs out of steps may have up to 50 meV left. The size correction (after Kumagai and Oba) uses a static permittivity of 12.3 to 12.4 by axis.", "Only its likeliest places were calculated, so a lower one may have been missed. Only the nearest neighbours are listed, so longer bonds may be left out.", "The remaining notes are on the crystal's structure and ground state.", "The gap in r²SCAN is typically 20 to 30% too narrow, by our tests."], "structure": {"cell": {"a": 5.558, "c": 11.104}, "sites": [["Ga", "8d", 0.2621, 0.25, 0.125], ["As", "4a", 0, 0, 0], ["P", "4b", 0, 0, 0.5]], "relaxed_in": "r²SCAN", "starting_structure": "a calculated one from the Alexandria database"}, "values": {"host_band_gap_eV": 2.05, "stable_charges": [1, -1], "transition_levels": [{"charges": "+1/-1", "above_valence_band_eV": 1.14, "below_conduction_band_eV": 0.91}]}, "ground_state": {"method": "r²SCAN", "program": "our DFT code", "energy_above_hull_meV_per_atom": 3, "magnetic_order": "none"}, "notes_on_the_results": {"notes": ["VASP then ran HSE06 on three of the defect's structures and on the perfect cell, with the atoms held. Those are the states that were stable in r²SCAN or might become so, and the hybrid hasn't tested any other charge. The valence-band top is the perfect cell's highest level, moved by r²SCAN's step from its k-point to the true top, and the gap of 2.1 eV is HSE06's by our DFT code.", "As the Fermi level rises through the gap, the defect's charge goes from +1 to −1. (+1/−1) lies 1.14 eV above the valence-band top and 0.91 eV below the conduction-band bottom. It takes more than one electron at once (negative U), and there the charge 0 lies 0.47 eV higher.", "Counting from the valence-band top, the study from r²SCAN's energies, in the same gap, has (+1/−1) at 1.04 eV.", "At a charge of +1, it has 1 P at 1.40 Å. At a charge of −1, it has 2 Ga at 1.84 to 1.86 Å.", "The remaining notes are on the crystal's structure and ground state.", "An estimate puts this formula's other structure higher. It rests on a stored DFT result in our DFT code's r²SCAN+rVV10, shifted by a fit to the scale of our DFT code's r²SCAN. Only the shift depends on a structure that a learned potential relaxed."]}, "run_times": {"this_property": ["Our DFT code, r²SCAN single point (8 atoms, 75 k-points): 8 s on 4 vCPUs (Intel Xeon).", "Our DFT code, HSE06 single point with band energies (8 atoms, 75 k-points, bands at 3 k-points): 26 s on 16 vCPUs (AMD EPYC).", "Our DFT code, r²SCAN single point with band energies (8 atoms, 147 k-points, bands at 4 k-points): 10 s on 4 vCPUs (Intel Xeon).", "Our DFT code, r²SCAN DFPT Γ-point phonons, permittivity and Born charges with their ground state (8 atoms, 5×5×5 k-mesh, 8×8×8 k-mesh for the density and further k-points of its own for the field's response): 42 s on 16 vCPUs (AMD EPYC).", "pydefect, finite-size charge corrections, 13 runs: 2 to 4 s each on 4 vCPUs (Intel Xeon), summing to 32 s.", "Its runs, timed or not, include those on the perfect crystal, and the semilocal search for the defect's structures."]}}